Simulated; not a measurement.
{"formula": "C14H24CuN2O10S4", "space_group": "P-1", "property": "Bader charges", "method": {"name": "r²SCAN+rVV10, with Bader's analysis of the density", "program": "our DFT code", "known_error": "In our tests on over 100 crystals, our DFT code's and VASP's mean charges of an element differed by 0.01 e in the median, and by about 0.3 e at most, in perchlorates, where our DFT code's match a calculation with all the electrons."}, "notes": ["Sites are numbered by element in the order of the structure's list, and are given only where an element's atoms differ by 0.05 e or more.", "A Bader charge is not an oxidation state: in a salt it's usually smaller, and in an alloy it also counts how the atoms share the space.", "Our own script averages the atoms' charges, and gives any maximum of the density on a bond between two like atoms of a non-metal or metalloid to those atoms.", "The remaining notes are on the crystal's structure and ground state.", "r²SCAN binds monovalent Cu in oxides too weakly against divalent Cu and the metal, by about 0.1 eV for each Cu atom in our test against measurement. So it makes Cu₂O unstable against CuO and Cu, though the real one is stable.", "Without a U, the gap in r²SCAN+rVV10 of a compound with moments on an open d shell can be several times too narrow.", "r²SCAN+rVV10 can choose the wrong magnetic order, or give one to a crystal that really has none."], "caution": "The crystal's structure or ground state is in some doubt; see the notes after the results.", "structure": {"cell": {"a": 7.305, "b": 7.693, "c": 10.25, "alpha": 70.98, "beta": 83.41, "gamma": 77.27}, "sites": [["N", "2i", 0.0942, 0.1808, 0.0647], ["H", "2i", 0.0586, 0.5072, 0.7635], ["H", "2i", 0.0636, 0.8807, 0.3603], ["H", "2i", 0.0865, 0.2247, 0.5013], ["H", "2i", 0.1689, 0.7197, 0.8599], ["H", "2i", 0.1477, -0.0242, 0.5918], ["H", "2i", 0.2697, 0.6274, 0.5124], ["H", "2i", 0.365, 0.0969, -0.003], ["H", "2i", 0.3518, 0.6031, 0.6513], ["H", "2i", 0.4464, 0.2252, 0.5467], ["H", "2i", 0.4643, -0.0206, 0.6406], ["H", "2i", 0.5001, 0.3043, 0.0857], ["H", "2i", 0.53, 0.1358, 0.7171], ["Cu", "1a", 0, 0, 0], ["C", "2i", 0.0225, 0.7094, 0.8702], ["C", "2i", 0.04, 0.4092, 0.183], ["C", "2i", 0.0815, 0.1141, 0.6], ["C", "2i", 0.23, 0.4159, 0.1672], ["C", "2i", 0.2772, 0.1875, 0.0504], ["C", "2i", 0.3514, 0.3035, 0.1], ["C", "2i", 0.4356, 0.1214, 0.6479], ["O", "2i", 0.2054, 0.006, 0.8543], ["O", "2i", 0.213, 0.7586, 0.1601], ["O", "2i", 0.2562, 0.5109, 0.3814], ["O", "2i", 0.2715, 0.6919, 0.5794], ["O", "2i", 0.514, 0.5434, 0.2053], ["S", "2i", 0.2026, 0.1695, 0.7181], ["S", "2i", 0.3111, 0.5702, 0.2343]], "relaxed_in": "r²SCAN+rVV10", "starting_structure": "a measured one from the Crystallography Open Database"}, "values": {"mean_charges_e": {"N": -1.32, "H": 0.19, "Cu": 1.24, "C": 0.07, "O": -1.35, "S": 2.32}, "charges_of_unlike_sites_e": {"H1": 0.13, "H2": 0.09, "H3": 0.11, "H4": 0.12, "H5": 0.13, "H6": 0.61, "H7": 0.11, "H8": 0.62, "H9": 0.13, "H10": 0.07, "H11": 0.12, "H12": 0.09, "C1": 0.52, "C2": 0.01, "C3": -0.22, "C4": -0.2, "C5": 0.55, "C6": 0.02, "C7": -0.2, "O1": -1.29, "O2": -1.41, "O3": -1.41, "O4": -1.25, "O5": -1.41, "S1": 1.21, "S2": 3.43}, "mean_basin_volumes_Å3": {"N": 12.4, "H": 5.3, "Cu": 9.6, "C": 10.4, "O": 17.3, "S": 10.5}}, "ground_state": {"method": "r²SCAN+rVV10", "program": "our DFT code", "energy_above_hull_meV_per_atom": 219, "magnetic_order": "ferromagnetic", "kind_of_order_is_decided_in_this_method": false}, "notes_on_the_results": {"notes": ["The remaining notes are on the crystal's structure and ground state.", "Its volume ends 6% smaller than in the measured structure from which it began. The calculation leaves out thermal and zero-point expansion.", "The magnetic order is undecided, since the lowest states are too close to rank with confidence. The spins lie 7.3 Å or more apart and hardly couple, so they would be paramagnetic at all but the lowest temperatures.", "The gap depends on the order: in r²SCAN+rVV10 and on the same k-points, another state, with opposed spins and no net moment, has a gap that is 0.06 eV wider."]}, "run_times": {"this_property": ["Our DFT code, r²SCAN+rVV10 single point with Bader charges (55 atoms, 96 k-points, spin-polarised): 1.7 min on 16 vCPUs (AMD EPYC)."]}}